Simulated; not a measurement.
{"formula": "LiTl", "space_group": "Pm-3m", "property": "orbital make-up of the electronic states", "method": {"name": "r²SCAN, with Löwdin's projections of the states", "program": "our DFT code", "known_error": "In our tests on 61 crystals, our DFT code and VASP agreed within 0.05 eV on a centre and 1 point on a share nine times in ten, but another choice of orbitals often changes a share by 10 to 60% of itself, and typically moves a centre by 0.1 eV, or by 0.3 for an early metal's d and 0.7 for a metal's p."}, "notes": ["Our DFT code projects the states on free atoms' orbitals, made orthogonal by Löwdin's method, and our own script averages over energy, so counts and shares are approximate.", "A shell's centre is the mean energy of the middle 80% of its filled states, over all its element's atoms, and its marks are the means around their 10% and 90% points. Its count includes its share of the bonds, so a formally empty shell has one too.", "Energies are from the Fermi level, and states are counted down to −17 eV. A shell may have gaps between its marks, so its centre is a mean and needn't be a level. Weight in a distant band can pull a mark far out, and the centre too.", "Densities of states are of both spins, and are converged to about 5%, except beside narrow peaks and in dips. Those at the Fermi level are averaged over about 0.1 eV, so beside a steep edge they take in its tail.", "The rest of the states lies in shells that aren't named, such as most elements' outer s, or in no orbital, as between the atoms. Most metals' empty p shells aren't projected on, so their neighbours' counts and shares take in part of that weight.", "These states are calculated without spin–orbit coupling, which would split Tl 6p."], "values": {"filled_shells": {"Tl 6s": {"electrons_per_atom": 1.5, "centre_eV": -6.48, "lower_mark_eV": -8.5, "upper_mark_eV": -3.0}, "Tl 6p": {"electrons_per_atom": 2.2, "centre_eV": -2.25, "lower_mark_eV": -7.0, "upper_mark_eV": -0.4}}, "states_at_the_fermi_level_per_eV_per_atom": 0.33, "mean_states_per_eV_per_atom_in_ranges_from_the_fermi_level": {"−1.5 to 0 eV": 0.35, "−0.3 to 0 eV": 0.33, "0 to 0.3 eV": 0.33, "0 to 1.5 eV": 0.31}, "shares_at_the_fermi_level_percent": {"Tl 6p": 82, "Tl 6s": 12, "the rest": 6}, "states_at_the_fermi_level_per_eV_per_atom_of_its_element": {"Tl 6s": 0.08, "Tl 6p": 0.54}}, "structure": {"cell": {"a": 3.446}, "sites": [["Li", "1a", 0, 0, 0], ["Tl", "1b", 0.5, 0.5, 0.5]], "relaxed_in": "r²SCAN", "starting_structure": "a measured one from the Crystallography Open Database"}, "ground_state": {"method": "r²SCAN", "program": "our DFT code", "energy_above_hull_meV_per_atom": 0, "magnetic_order": "none"}, "notes_on_the_results": {"notes": ["Within 1.5 eV of the Fermi level the density of states, per eV and atom and averaged over about 0.1 eV, is highest (0.38) at −1.45 eV. Within 1.5 eV of the Fermi level it is lowest (0.29) at +1.35 eV."]}, "run_times": {"this_property": ["Our DFT code, r²SCAN single point with density of states (2 atoms, 10×10×10 k-mesh, 19×19×19 k-mesh for the density of states): 3 s on 4 vCPUs (AMD EPYC)."]}}